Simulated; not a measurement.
{"formula": "Na2PdF4", "space_group": "P2_1/c", "property": "Bader charges", "method": {"name": "r²SCAN, with Bader's analysis of the density", "program": "our DFT code", "known_error": "In our tests on over 100 crystals, our DFT code's and VASP's mean charges of an element differed by 0.01 e in the median, and by about 0.3 e at most, in perchlorates, where our DFT code's match a calculation with all the electrons."}, "notes": ["A Bader charge is not an oxidation state: in a salt it's usually smaller, and in an alloy it also counts how the atoms share the space.", "Our own script averages the atoms' charges, and gives any maximum of the density on a bond between two like atoms of a non-metal or metalloid to those atoms.", "The remaining notes are on the crystal's structure and ground state.", "In our tests on compounds of Rh, Ir, Pd, Pt or Au with oxygen or a halogen, the gap in r²SCAN was typically 30 to 50% narrower than HSE06's, which may itself be too wide."], "caution": "The crystal's structure or ground state is in some doubt; see the notes after the results.", "structure": {"cell": {"a": 3.396, "b": 5.581, "c": 9.929, "beta": 93.99}, "sites": [["Na", "4e", 0.2795, 0.0437, 0.3488], ["Pd", "2a", 0, 0, 0], ["F", "4e", 0.2153, 0.1942, 0.5738], ["F", "4e", 0.2166, 0.6796, 0.661]], "relaxed_in": "r²SCAN", "starting_structure": "a calculated one from the Materials Project"}, "values": {"mean_charges_e": {"Na": 0.91, "Pd": 1.09, "F": -0.73}, "mean_basin_volumes_Å3": {"Na": 8.1, "Pd": 17.5, "F": 15.1}}, "ground_state": {"method": "r²SCAN", "program": "our DFT code", "energy_above_hull_meV_per_atom": 0, "magnetic_order": "none"}, "notes_on_the_results": {"notes": ["The remaining notes are on the crystal's structure and ground state.", "One compound that might be among its lowest competing phases, Na₁₇Pd₁₅F₄₈ (from the Materials Project, space group P1, with 160 atoms in its primitive cell), went uncalculated, so the energy above the hull may be too low."]}, "run_times": {"this_property": ["Our DFT code, r²SCAN single point with Bader charges (14 atoms, 210 k-points): 17 s on 4 vCPUs (AMD EPYC)."]}}